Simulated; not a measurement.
{"formula": "ZnAlON", "space_group": "Pmc2_1", "property": "band gap", "method": {"name": "HSE06, without phonons or spin–orbit coupling, but for the values that name the coupling", "program": "dft", "known_error": "In our tests on 150 semiconductors to which it gave 1 to 4 eV, HSE06 missed the measured gap by 0.3 eV on average, and was up to about 1 eV too narrow in ionic ones."}, "notes": ["Coordinates of k are in the reciprocal axes of the conventional cell."], "values": {"band_gap_eV": 3.44, "gap_type": "indirect", "valence_top_at": "zone-boundary point k = (0.5, 0.5, 0)", "conduction_bottom_at": "Γ", "least_direct_gap_eV": 3.88, "least_direct_gap_at": "Γ", "band_gap_with_spin_orbit_eV": 3.44}, "structure": {"cell": {"a": 3.146, "b": 5.514, "c": 5.085}, "sites": [["Zn", "2a", 0, 0.1505, 0], ["Al", "2b", 0.5, 0.3352, 0.4871], ["O", "2b", 0.5, 0.3609, 0.8455], ["N", "2a", 0, 0.1899, 0.3849]], "relaxed_in": "r²SCAN", "starting_structure": "a calculated one from the Open Quantum Materials Database"}, "ground_state": {"method": "r²SCAN", "program": "dft", "energy_above_hull_meV_per_atom": 0, "band_gap_eV": 2.48, "magnetic_order": "none"}, "notes_on_the_results": {"notes": ["Spin–orbit coupling doesn't change the gap in r²SCAN on this structure, and so is taken not to change HSE06's."]}, "run_times": {"this_property": ["HSE06 single point with band energies (8 atoms, 108 k-points, bands at 4 k-points): 27 s on 16 vCPUs (AMD EPYC).", "r²SCAN+SOC single point with band energies (8 atoms, 108 k-points, with a search for the band edges): 29 s on 16 vCPUs (AMD EPYC).", "Together these used 15 vCPU-minutes.", "Of these, the runs added for a study of the band edges with spin–orbit coupling used 7.7 vCPU-minutes."]}}